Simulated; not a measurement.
{"formula": "C3H8MgN2O6", "space_group": "P2_12_12_1", "property": "band gap", "method": {"name": "HSE06, without phonons or spin–orbit coupling, but for the values that name the coupling", "program": "dft"}, "notes": ["Coordinates of k are in the reciprocal axes of the conventional cell."], "structure": {"cell": {"a": 7.323, "b": 7.858, "c": 13.702}, "sites": [["N", "4a", 0.1765, 0.2152, 0.0391], ["N", "4a", 0.2411, 0.682, 0.4634], ["H", "4a", -0.0081, 0.4873, 0.7839], ["H", "4a", 0.02, 0.3291, 0.4825], ["H", "4a", 0.0336, 0.9293, 0.3109], ["H", "4a", 0.0992, 0.6886, 0.4613], ["H", "4a", 0.2312, 0.0959, 0.0357], ["H", "4a", 0.2181, 0.4419, 0.9793], ["H", "4a", 0.2044, 0.2818, 0.8965], ["H", "4a", 0.2225, 0.266, 0.103], ["Mg", "4a", 0.2379, 0.2815, 0.6643], ["C", "4a", 0.0055, 0.6955, 0.9973], ["C", "4a", 0.0058, 0.9832, 0.2376], ["C", "4a", 0.0088, 0.0578, 0.7855], ["O", "4a", 0.0757, 0.4959, 0.6433], ["O", "4a", 0.081, 0.1326, 0.5727], ["O", "4a", 0.0936, 0.9247, 0.1669], ["O", "4a", 0.0952, 0.1968, 0.787], ["O", "4a", 0.1114, 0.5989, 0.2685], ["O", "4a", 0.1219, 0.6153, 0.0472]], "relaxed_in": "r²SCAN+rVV10", "starting_structure": "a measured one from the Crystallography Open Database"}, "values": {"band_gap_eV": 6.82, "gap_type": "indirect", "valence_top_at": "zone-boundary point k = (0, 0.5, 0)", "conduction_bottom_at": "zone-boundary point k = (0.5, 0, 0.5)", "least_direct_gap_eV": 6.85, "least_direct_gap_at": "zone-boundary point k = (0.5, 0, 0)", "band_gap_with_spin_orbit_eV": 6.82}, "ground_state": {"method": "r²SCAN+rVV10", "program": "dft", "energy_above_hull_meV_per_atom": 172, "band_gap_eV": 5.45, "magnetic_order": "none"}, "notes_on_the_results": {"notes": ["Spin–orbit coupling doesn't change the gap in r²SCAN on this structure, and so is taken not to change HSE06's."], "on_the_method": {"known_error": "In our tests on 19 crystals other than halides to which it gave over 6 eV, HSE06 missed the measured gap, mostly an edge of absorption, by 0.65 eV on average, and was usually too narrow."}}, "run_times": {"this_property": ["HSE06 single point with band energies (80 atoms, 8 k-points, bands at 4 k-points): 43 s on 32 vCPUs (AMD EPYC).", "r²SCAN single point, 2 runs (80 atoms): 15 s (18 k-points) and 26 s (48 k-points) on 16 vCPUs (AMD EPYC).", "r²SCAN single point with band energies, 2 runs (80 atoms, 18 k-points): 29 s (bands at 12 k-points) and 36 s (bands at 23 k-points) on 16 vCPUs (AMD EPYC).", "r²SCAN+SOC single point with band energies (80 atoms, 18 k-points, with a search for the band edges over many further k-points): 4.9 min on 16 vCPUs (AMD EPYC).", "Together these used 2.2 vCPU-hours.", "Of these, the runs added for a study of the band edges with spin–orbit coupling (methods run: r²SCAN, r²SCAN+SOC) used 1.8 vCPU-hours.", "A calculation may also rest on runs that weren't added for it."]}}